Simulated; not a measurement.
{"film": "NiSi2", "face": "NiSi₂(111)", "precursor": "Ni(iPr-dad)2", "co_reactants": ["SiH4", "H2"], "abbreviations": {"iPr-dad": "1,4-diisopropyl-1,4-diazabutadiene, C8H16N2"}, "about": "A calculated cycle of thermal atomic layer deposition (ALD), in growth on one face of the film itself, so it says nothing of nucleation on another material. Its values are calculated, and use a measurement only where they say so. The precursor and the process may never have been tried, and volatility wasn't calculated. * marks an adsorbed species, (g) a gas and (s) a solid. Formulas show which atoms are joined, and no multiple bonds.", "caveat": "In rev-vdW-DF2's tests of this slab with Cl, CO and an adatom, a finer k-mesh than the energies' moved an energy of adsorption by up to 0.02 eV (2.5%), a wider cell (where the site was the same) by 0.009 eV (1.1%), and more held layers by 0.01 eV (1.2%), where the percentages are of those energies' mean size.", "series": ["Thermal ALD on NiSi₂(111) with SiH4 and then H2, in which the metal's precursor changes", "Thermal ALD on NiSi₂(111) from Ni(iPr-dad)2, in which the co-reactant changes", "Thermal ALD from Ni(iPr-dad)2 and SiH4 and then H2, in which the film or its face changes"], "conditions": "Ni(iPr-dad)2 at 10 Pa for 2 s, then SiH4 at 100 Pa for 10 s, then H2 at 100 Pa for 10 s, each followed by 5 s in vacuum.", "method": {"slab": "The slab was cut from the crystal at rev-vdW-DF2's lattice (a = 5.437 Å), and is 10.9 Å thick, with its lowest 50% of atoms held and Si outermost. In rev-vdW-DF2 it had the lowest surface energy of 18 endings of 9 low-index faces that aren't polar, each in its smallest cell, at chemical potentials midway between those of the film's equilibria with its two neighbouring solids.", "dft": "Plane-wave PAW DFT in our DFT code. Each adsorbed fragment and each step was calculated alone on a slab about 11 to 14 Å wide. Learned potentials proposed poses and paths, and rev-vdW-DF2 gave the structures and the adsorbates' harmonic vibrations. r²SCAN+rVV10, optB88-vdW and RPBE are single points on those. optB88-vdW is close kin to rev-vdW-DF2, so their agreement shows little. RPBE has no dispersion, and can leave a molecule unbound on those structures, which acts as a false barrier to its landing, so its kinetics means little for bulky precursors.", "network": "The steps were listed by rule: the loss of each ligand, the scissions of small fragments, chosen transfers of H and of ligands, and the ways to volatile products. A step outside that list may be faster. A metal complex or silane that any of our cycles doses is taken only in the pose in which it lands, even where a step makes it on the face. Some have a form that is lower by 0.2 to about 2 eV, so such a step can be far too slow. A larger ligand breaks down only by the one or two routes that a rough search with the learned potential PET-MAD found easiest, and takes H in one order. That choice matters: for one Ru precursor, adding other cycles' carbon fragments cut the growth 7 to 600 times, and the precursor's own deposition thousands of times.", "rates": "Harmonic transition-state theory, on the adsorbates' own modes less a saddle's lowest, with those under 50 cm⁻¹ raised to that, and ideal gases with their full entropy. There's no tunnelling, and equivalent paths count once. Diffusion and a molecule's landing in its adsorbed state are assumed to have no barrier. An atom joins or leaves a solid, with no barrier, as a bare adatom. On a flat face a lone one usually lies well above the solid, so the last ligand may leave more easily at a real step or island. A metal atom can also do so with one of the face's O, as at a kink, and in a further run with one halogen. Either can give etching, which may or may not be real. Where DFT's layers of a compound film's own elements, or of Al or Zn, gather into islands, atoms also pass straight between those and the solids, which can speed etching as well as growth, though a step's values are a lone adatom's. Other atoms first have to leave theirs.", "simulation": "Our own mean-field rate equations, with 15 sites a nm² and nothing fitted to measurements, ran from the clean face for up to 100 cycles. Residues can go on building up for thousands, so even a growth that isn't marked as still changing may later fall, or stop. By-products never return, one with a metal, Si or B but no C or H leaves no faster than its vapour pressure in that functional allows (where it isn't also a reactant, and the calculated solids and 100 Pa of O2 can make it up; RPBE's is often many powers of ten above the others', and can give false etching), and the face keeps its structure. In a cycle, residues stay on top and block the face, and a solid that their chemical potentials favour is only noted. The precursor was also run by itself, on the steps that all its cycles on this face share, and once more with its metal's carbides, nitrides, oxides and phosphides free to grow and one atomic layer of the film within reach. Any carbon of its own can also become graphite, with no barrier, in a third such run, and in no other. In those three its own O, and its N except on a nitride, are crowded as its other fragments are. No other solid has a surface of its own, so the model can miss the growth of an oxide that ends a real window. The cycles ended sooner only where they repeated exactly, or were very slow to integrate. Any others are marked as still changing if their deposit varied by over 5% plus 0.005 atoms a nm² in the last 30, unless they swing. A swing's mean can depend on the time steps. The metal and each calculated compound of the film's two elements can grow, with no barrier to nucleation or to mixing, though a bare metal atom reaches a compound only through its pure solid, and one atomic layer of the earlier film can react in each cycle, or in the whole of a reactant's run by itself. Many windows rest on that depth. Si or B that nothing takes up stays adsorbed, so its dose limits itself by assumption. Bare foreign adatoms that are under 1e-20 a site name no solid, unless the face also holds islands of them, or bare carbon chains.", "crowding": "A fragment's binding weakens as in DFT's layers of it, or of one with the same two or more atoms other than H, and steeply beyond the densest, which a small cell can make too sharp for a large ligand. Any other, and NH3, is raised by the layer's spreading pressure times its van der Waals footprint, and if it's volatile by at most its binding. Any attraction in DFT's layers is left out, unless single atoms gather into islands. A gas with a calculated vapour pressure counts as volatile above 1e-4 Pa, a sharp switch that can itself start or stop the growth. Only this cycle's own layers lend their curves, so another cycle on this face may crowd the same fragment differently. A molecule that may lie on top of the layer takes almost no room, so one that evaporates slowly can pile up past a layer. A metal complex's saddle is raised as its reactants are, and any other by the mean of its two sides. There are no hydrogen bonds between unlike species, so NH3 and H2O are hindered too much. In 5678 of our rev-vdW-DF2 calculations of a fragment or a saddle in a layer of another, made after this rule was chosen, the mean rise was 0.52 eV, and 0.80 eV by this rule, whose mean error was 0.50 eV (77% of the rises' mean size). 40% of those layers were of O, CO, Cl or F, and 75% on pure metals. A full layer can jam, since a step's products need their whole size in it, which can give a false lack of growth. Growth can be very sensitive to those sizes: making one residue 7% smaller cut one cycle's a hundredfold, and giving fragments that differ only in H their own sizes, in place of one, moved some onsets by over 200 K, in several functionals alike. The model also assumes that H crowds only H, that bare metal atoms crowd only each other, that a co-reactant's own O, N, halogen, Si, B, Al or Zn species crowd only each other (but for O beside a halide or oxide precursor), and that all the rest crowd each other. In DFT's layers those groups do crowd each other. The assumption stands in for a real layer's defects and for reactions on top of it, so the groups' amounts can add up to more than a real face holds. One further run has a single group. Where a layer was calculated in two cells, and its lone fragment binds more strongly in the wider one than in the narrower, that gain is left out, as is any smaller repulsion."}, "checks_against_measurements": ["This model missed our pass mark against published processes (70% of each outcome right, and temperatures within 50 K, better than guessing their median and 75% in order). So did an earlier version, whose cases guided its changes. It ran at its own doses, on flat faces, and is fitted to no case, but wasn't built blind to any. Growth counted, self-limited or not, at any temperature that the paper tried, unless one foreign solid stayed favoured. The figures are rev-vdW-DF2's. Its new cases are too few for a pass. Of 6 processes that grew the metal, it grew it in 3, but all of those are just old cases with one more dose. In 6 that grew an oxide or a nitride, it grew no metal, but nothing else either. For 7 precursors, its temperatures of decomposition were a mean 219 K from the published ones (42% of the absolute temperature; +162 K with its sign), or 120 K (23%; +40 K) if their carbon can become graphite, against 85 K for guessing their median. Many of the published ones are only upper bounds, and one is disputed. On the old cases, which are no test of the changes, it grew the metal in 19 of the 24 that did (RPBE in 4, and rev-vdW-DF2 in 2 if every adsorbate crowds every other), and wrongly in 3 of the 11 that didn't. It was off by 78 K (16%; +58 K) in 18 lowest reported temperatures of growth, against 47 K for guessing, and by 267 K (50%; +255 K) in 8 of decomposition, or 126 K (24%; +37 K) with graphite, against 86 K. Temperatures outside 50 to 650 °C count as those ends, and without graphite 9 of the 15 precursors didn't decompose below 650 °C. Most of the processes that grew the metal burn the ligands of Ru, Rh or Ir, and none confirms the model's growth from a chloride, or of a silicide or an aluminide.", "Against the tabulated enthalpies of 26 whole reactions of 12 precursors (halides, carbonyls and RuO₄), for each molecule of precursor, the mean absolute error was 1.57 eV (47% of the mean size) in rev-vdW-DF2, 1.59 (47%) in r²SCAN+rVV10, 1.94 (57%) in optB88-vdW and 1.76 (52%) in RPBE. Every one was too far uphill in every method, so the methods' spread doesn't show this error. VASP repeated three of them in all but RPBE, and was a further 0.05 to 0.36 eV uphill (2% to 13% of the error). In rev-vdW-DF2, 93 differences between them of over 0.3 eV (5.1 on average) were 15% off, and 95% had the right sign. So rev-vdW-DF2 missed our pass mark (0.5 eV and 15%). For 3 that burn two precursors' ligands, the mean absolute error was 5.53 eV (8.9% of the mean size) in rev-vdW-DF2, 4.46 (7.1%) in r²SCAN+rVV10, 5.67 (9.1%) in optB88-vdW and 4.88 (7.8%) in RPBE. So rev-vdW-DF2 missed our pass mark (the same).", "Against 15 barriers of small molecules on Ru, Rh, Ir and NiAl, derived from measurements (three are those of functionals that match molecular beams, one of them RPBE), the mean absolute error was 0.41 eV (46% of the mean size) in rev-vdW-DF2, 0.50 (55%) in r²SCAN+rVV10, 0.35 (39%) in optB88-vdW and 0.16 (18%) in RPBE. On average rev-vdW-DF2 put the 7 from the gas 0.56 eV (77%) too low, the 5 splittings on the surface 0.29 eV (31%) too low and the 3 recombinations 0.28 eV (22%) too high. In rev-vdW-DF2, 29 differences between them of over 0.2 eV (0.87 on average) were 58% off, and 86% had the right sign. So rev-vdW-DF2 missed our pass mark (0.2 eV and 25%, with differences under 50% off and 85% right in sign). RPBE met it. Trends between faces are barely tested. No measured case had a halogen, a precursor or a large ligand, or was on Mo or a silicide.", "Against 9 binding energies of H, O and small molecules on Ru, Rh and Ir, derived from measurements, the mean absolute error was 0.33 eV (29% of the mean size) in rev-vdW-DF2, 0.49 (43%) in r²SCAN+rVV10, 0.33 (29%) in optB88-vdW and 0.29 (25%) in RPBE. In rev-vdW-DF2, all of them were too strong. RPBE's error is mostly that of NH₃ and two alkanes, which it binds too weakly or not at all. In rev-vdW-DF2, 7 differences between them of over 0.2 eV (0.61 on average) were 25% off, and 100% had the right sign. So rev-vdW-DF2 missed our pass mark (0.2 eV and 25%, with differences under 50% off and 85% right in sign). Trends between faces are barely tested. No measured case had a halogen, a precursor or a large ligand, or was on Mo or a compound."], "this_network": {"fragments": 77, "steps": {"with a saddle": 102, "with no saddle on their lowest proposed path": 2, "with an estimated top": 2}, "layers": 16}, "how_steps_are_given": "Each functional's list is the reaction energy and the barrier (electronic, in eV), and log10 of the rate constant per second at 200, 300 and 400 °C. All are for the bare face, and count from reactants that lie apart, so crowding changes them. A rate is the constant times each reactant's coverage, and a landing's is for one site at its dose's pressure. The bonds and the prefactor are rev-vdW-DF2's, and the prefactor goes with the electronic barrier at 300 °C. The lists of fastest steps rank only scissions, chosen transfers and desorption, and not additions or most other reverse steps, which may be faster.", "cycle": {"simulation": "rev-vdW-DF2's at 275 °C", "outcome": "self-limited growth, with solid C favoured", "its last cycle's balance for each Ni atom, to two figures, without traces but with side reactions, which an endless supply of gas can make huge": "0.071 NiSi(s) + Ni(iPr-dad)2(g) + 2.1 SiH4(g) → 1.1 NiSi2(s) + 4 CH3C(CH2)NH2(g) + 0.063 CH2CNH(g) + 1.9 C2H4(g) + 0.058 C2H2(g) + 2.3 H2(g)", "route": "One closed route along that cycle's net flows, for one unit of NiSi2. Others run beside it, so its net reaction needn't be the balance. On balance this route takes up no H2.", "net": {"reaction": "Ni(iPr-dad)2(g) + 2 SiH4(g) → NiSi2(s) + 4 CH3C(CH2)NH2(g) + 2 C2H4(g) + 2 H2(g)", "electronic energy, and free energy at 200, 300 and 400 °C with each gas at 1 bar, in eV": {"rev-vdW-DF2": [0.49, -3.62, -4.47, -5.31], "r²SCAN+rVV10": [0.49, -3.62, -4.46, -5.31], "optB88-vdW": [0.98, -3.13, -3.98, -4.83], "RPBE": [-1.02, -5.13, -5.98, -6.82]}, "agreement": "The functionals agree on the sign at 300 °C, where they differ by up to 2.00 eV, or 42% of its mean size.", "by_other_methods": {"about": "Enthalpy at 298 K, partly from measurement. The gases and the solid's free atoms are in each method, in Gaussians, with rev-vdW-DF2's vibrations. The atoms condense by their elements' measured enthalpies of sublimation (CRC Handbook, 2000), and a compound forms from its elements in rev-vdW-DF2. It has no spin–orbit coupling, whose lowering of a heavy atom would put deposition further downhill. No rate or simulation uses it. Against the tabulated enthalpies of 12 reductions of gaseous halides and oxides by H₂, the mean absolute error was 0.46 eV (20% of the mean size) in ωB97M-V, 0.55 (23%) in ωB97M(2) and 0.35 (15%) in CCSD(T). So ωB97M-V missed our pass mark (0.5 eV and 15%). On the 26 reactions by which the slabs' methods were checked, the mean absolute error was 0.72 eV (21% of the mean size) in ωB97M-V, 0.85 (25%) in ωB97M(2) and 0.32 (9.4%) in CCSD(T). On the 3 that burn ligands, the mean absolute error was 1.68 eV (2.7% of the mean size) in ωB97M-V, 1.68 (2.7%) in ωB97M(2) and 0.32 (2.1%) in CCSD(T) (on the 1 that gave a value). No scored case had Rh or Ir. The double hybrid ωB97M(2) can break down on Ni and Co complexes: it gives 4.0 eV for Ni(CO)4 → Ni + 4 CO, over twice CCSD(T)'s 1.9. No scored case had Co.", "enthalpy_at_25_°C_eV": {"ωB97M-V": -0.28, "ωB97M(2)": 0.37}}}, "doses": [{"dose": "Ni(iPr-dad)2", "sum": "NiSi2(s) + Ni(iPr-dad)2(g) → 2 NiSi(s) + 2 CH3C(CH2)NH2(g) + 2 CH2C(CH2)NH* + 2 C2H4(g)", "steps": [{"step": "Ni(iPr-dad)2(g) → Ni(iPr-dad)2*", "rev-vdW-DF2": [-1.28, 0.0, 3.6, 3.6, 3.6], "r²SCAN+rVV10": [-1.39, 0.0, 3.6, 3.6, 3.6], "optB88-vdW": [-1.49, 0.0, 3.6, 3.6, 3.6], "RPBE": [0.45, 0.45, -7.7, -6.6, -5.9]}, {"step": "Ni(iPr-dad)2* → Ni(iPr-dad)* + iPr-dad*", "note": "Its top isn't a converged saddle, but is held where a learned potential's was.", "rev-vdW-DF2": [-3.21, 0.69, 5.2, 6.5, 7.4], "r²SCAN+rVV10": [-3.64, 0.8, 4.0, 5.5, 6.6], "optB88-vdW": [-3.08, 0.62, 6.0, 7.1, 7.9], "RPBE": [-2.38, 0.96, 2.4, 4.2, 5.4], "log10_prefactor": 12.6}, {"step": "Ni(iPr-dad)* → Ni* + iPr-dad*", "rev-vdW-DF2": [-0.31, 0.65, 5.8, 7.0, 7.8], "r²SCAN+rVV10": [-0.31, 0.77, 4.5, 5.9, 6.9], "optB88-vdW": [-0.37, 0.61, 6.3, 7.4, 8.1], "RPBE": [-0.56, 0.46, 7.9, 8.7, 9.3], "bonds_at_the_saddle": "Ni–N 2.71 Å", "log10_prefactor": 12.7}, {"step": "iPr-dad* → CH3CH(CH3)NCHCNCH(CH3)CH3* + H*", "times": "2", "rev-vdW-DF2": [0.47, 1.18, 2.1, 4.0, 5.3], "r²SCAN+rVV10": [0.42, 1.18, 2.1, 4.0, 5.4], "optB88-vdW": [0.55, 1.3, 0.8, 2.9, 4.4], "RPBE": [0.62, 1.32, 0.6, 2.7, 4.3], "bonds_at_the_saddle": "C–H 1.48 Å", "log10_prefactor": 14.4}, {"step": "CH3CH(CH3)NCHCNCH(CH3)CH3* → CH3CH(CH3)NCHCNC(CH3)CH3* + H*", "times": "2", "rev-vdW-DF2": [0.33, 0.66, 7.3, 8.3, 9.0], "r²SCAN+rVV10": [0.28, 0.67, 7.3, 8.3, 9.0], "optB88-vdW": [0.33, 0.69, 7.0, 8.0, 8.8], "RPBE": [0.43, 0.74, 6.5, 7.6, 8.4], "bonds_at_the_saddle": "C–H 1.66 Å", "log10_prefactor": 14.1}, {"step": "CH3CH(CH3)NCHCNC(CH3)CH3* → CH3CH(CH3)NCHCNC(CH2)CH3* + H*", "times": "2", "rev-vdW-DF2": [-0.1, 0.8, 6.6, 7.9, 8.8], "r²SCAN+rVV10": [-0.3, 0.8, 6.6, 7.9, 8.8], "optB88-vdW": [-0.14, 0.8, 6.6, 7.8, 8.8], "RPBE": [-0.14, 0.78, 6.8, 8.0, 8.9], "bonds_at_the_saddle": "C–H 1.56 Å", "log10_prefactor": 14.9}, {"step": "CH3CH(CH3)NCHCNC(CH2)CH3* → CH3CH(CH3)NCHC* + CH3C(CH2)N*", "times": "2", "rev-vdW-DF2": [-0.04, 1.01, 2.7, 4.5, 5.8], "r²SCAN+rVV10": [0.01, 1.08, 1.9, 3.9, 5.2], "optB88-vdW": [-0.08, 0.98, 3.0, 4.7, 6.0], "RPBE": [-0.1, 1.05, 2.3, 4.1, 5.5], "bonds_at_the_saddle": "N–C 1.99 Å", "log10_prefactor": 13.4}, {"step": "CH3CH(CH3)NCHC* → CH3C(CH3)NCHC* + H*", "times": "2", "rev-vdW-DF2": [0.86, 1.31, 0.4, 2.5, 4.1], "r²SCAN+rVV10": [0.79, 1.34, 0.1, 2.3, 3.8], "optB88-vdW": [0.87, 1.34, 0.1, 2.3, 3.8], "RPBE": [0.88, 1.49, -1.5, 1.0, 2.7], "bonds_at_the_saddle": "C–H 1.78 Å", "log10_prefactor": 14.1}, {"step": "CH3C(CH3)NCHC* → CH3C(CH2)NCHC* + H*", "times": "2", "rev-vdW-DF2": [0.01, 0.57, 7.3, 8.1, 8.7], "r²SCAN+rVV10": [-0.08, 0.56, 7.5, 8.3, 8.8], "optB88-vdW": [-0.02, 0.58, 7.3, 8.1, 8.7], "RPBE": [0.2, 0.71, 5.9, 6.9, 7.7], "bonds_at_the_saddle": "C–H 1.61 Å", "log10_prefactor": 13.2}, {"step": "CH3C(CH2)NCHC* → CH2C(CH2)NCHC* + H*", "times": "2", "rev-vdW-DF2": [-0.27, 0.67, 6.4, 7.4, 8.1], "r²SCAN+rVV10": [-0.43, 0.65, 6.7, 7.6, 8.3], "optB88-vdW": [-0.26, 0.71, 6.0, 7.1, 7.9], "RPBE": [-0.14, 0.83, 4.7, 6.0, 7.0], "bonds_at_the_saddle": "C–H 1.65 Å", "log10_prefactor": 13.3}, {"step": "CH2C(CH2)NCHC* → CH2C(CH2)N* + CHC*", "times": "2", "rev-vdW-DF2": [0.5, 1.46, -0.8, 1.8, 3.7], "r²SCAN+rVV10": [0.45, 1.45, -0.7, 1.9, 3.8], "optB88-vdW": [0.41, 1.36, 0.3, 2.7, 4.5], "RPBE": [0.34, 1.43, -0.5, 2.1, 3.9], "bonds_at_the_saddle": "C–N 2.22 Å", "log10_prefactor": 14.7}, {"step": "CH2C(CH2)N* + H* → CH2C(CH2)NH*", "times": "2", "rev-vdW-DF2": [-0.43, 0.92, 3.6, 5.2, 6.4], "r²SCAN+rVV10": [-0.38, 1.05, 2.2, 4.0, 5.4], "optB88-vdW": [-0.35, 1.03, 2.4, 4.2, 5.5], "RPBE": [-0.44, 1.01, 2.6, 4.4, 5.7], "bonds_at_the_saddle": "N–H 1.66 Å", "log10_prefactor": 13.3}, {"step": "CH3C(CH2)N* + H* → CH3C(CH2)NH*", "times": "2", "rev-vdW-DF2": [-0.18, 1.08, 2.1, 4.0, 5.4], "r²SCAN+rVV10": [-0.07, 1.23, 0.6, 2.8, 4.3], "optB88-vdW": [-0.14, 1.14, 1.6, 3.6, 5.0], "RPBE": [-0.31, 1.14, 1.5, 3.5, 4.9], "bonds_at_the_saddle": "N–H 1.50 Å", "log10_prefactor": 13.6}, {"step": "CH3C(CH2)NH* + H* → CH3C(CH2)NH2*", "times": "2", "rev-vdW-DF2": [0.32, 0.94, 3.6, 5.3, 6.5], "r²SCAN+rVV10": [0.39, 1.0, 3.0, 4.8, 6.0], "optB88-vdW": [0.38, 0.97, 3.3, 5.1, 6.3], "RPBE": [0.25, 0.87, 4.4, 5.9, 7.0], "bonds_at_the_saddle": "N–H 1.49 Å", "log10_prefactor": 13.6}, {"step": "CH3C(CH2)NH2* → CH3C(CH2)NH2(g)", "times": "2", "rev-vdW-DF2": [1.14, 1.14, 5.7, 7.7, 9.0], "r²SCAN+rVV10": [1.33, 1.33, 3.7, 6.0, 7.6], "optB88-vdW": [1.15, 1.15, 5.6, 7.6, 8.9], "RPBE": [0.35, 0.35, 13.0, 13.1, 13.1], "log10_prefactor": 17.7}, {"step": "CHC* + H* → C2H2*", "times": "2", "rev-vdW-DF2": [-0.86, 0.69, 6.3, 7.4, 8.3], "r²SCAN+rVV10": [-0.88, 0.79, 5.2, 6.6, 7.5], "optB88-vdW": [-0.81, 0.75, 5.6, 6.9, 7.8], "RPBE": [-0.79, 0.72, 5.9, 7.1, 8.0], "bonds_at_the_saddle": "C–H 1.50 Å", "log10_prefactor": 13.5}, {"step": "C2H2* + H* → CH2CH*", "times": "2", "rev-vdW-DF2": [-0.37, 1.01, 3.2, 5.0, 6.2], "r²SCAN+rVV10": [-0.29, 1.2, 1.1, 3.3, 4.8], "optB88-vdW": [-0.42, 1.03, 3.0, 4.8, 6.0], "RPBE": [-0.61, 1.0, 3.3, 5.0, 6.3], "bonds_at_the_saddle": "C–H 1.81 Å", "log10_prefactor": 13.8}, {"step": "CH2CH* + H* → C2H4*", "times": "2", "rev-vdW-DF2": [-0.43, 0.95, 2.3, 3.9, 5.1], "r²SCAN+rVV10": [-0.36, 1.05, 1.2, 3.0, 4.3], "optB88-vdW": [-0.38, 1.08, 0.9, 2.8, 4.1], "RPBE": [-0.35, 1.18, -0.2, 1.9, 3.3], "bonds_at_the_saddle": "C–H 1.72 Å", "log10_prefactor": 12.3}, {"step": "C2H4* → C2H4(g)", "times": "2", "rev-vdW-DF2": [1.13, 1.13, 5.5, 7.4, 8.8], "r²SCAN+rVV10": [1.31, 1.31, 3.6, 5.9, 7.5], "optB88-vdW": [1.15, 1.15, 5.3, 7.3, 8.7], "RPBE": [0.57, 0.57, 11.5, 12.4, 13.0], "log10_prefactor": 17.4}, {"step": "Ni* → Ni(s)", "reaction_energy_eV": {"rev-vdW-DF2": 0.28, "r²SCAN+rVV10": 0.28, "optB88-vdW": 0.23, "RPBE": 0.4}}, {"step": "NiSi2(s) → NiSi(s) + Si*", "times": "2", "reaction_energy_eV": {"rev-vdW-DF2": 0.1, "r²SCAN+rVV10": 0.3, "optB88-vdW": -0.01, "RPBE": 0.04}}, {"step": "1/2 Ni(s) + Si* → 1/2 NiSi2(s)", "times": "2", "reaction_energy_eV": {"rev-vdW-DF2": -0.59, "r²SCAN+rVV10": -0.73, "optB88-vdW": -0.47, "RPBE": -0.49}}]}, {"dose": "SiH4", "sum": "2 NiSi(s) + 2 CH2C(CH2)NH* + 2 SiH4(g) → 2 NiSi2(s) + 2 CH3C(CH2)NH2(g) + 2 H2(g)", "steps": [{"step": "SiH4(g) → SiH4*", "times": "2", "rev-vdW-DF2": [-0.21, 0.0, 5.2, 5.1, 5.1], "r²SCAN+rVV10": [-0.2, 0.0, 5.2, 5.1, 5.1], "optB88-vdW": [-0.26, 0.0, 5.2, 5.1, 5.1], "RPBE": [0.09, 0.09, 3.0, 3.4, 3.7]}, {"step": "SiH4* → SiH3* + H*", "times": "2", "rev-vdW-DF2": [-0.73, 0.81, 3.7, 5.1, 6.1], "r²SCAN+rVV10": [-0.96, 0.76, 4.3, 5.5, 6.5], "optB88-vdW": [-0.71, 0.89, 2.9, 4.5, 5.5], "RPBE": [-0.6, 0.96, 2.2, 3.8, 5.0], "bonds_at_the_saddle": "Si–H 1.74 Å", "log10_prefactor": 12.3}, {"step": "SiH3* → SiH2* + H*", "times": "2", "rev-vdW-DF2": [0.04, 0.74, 4.7, 6.0, 6.9], "r²SCAN+rVV10": [-0.04, 0.82, 3.8, 5.2, 6.3], "optB88-vdW": [0.12, 0.84, 3.6, 5.1, 6.1], "RPBE": [0.11, 0.83, 3.7, 5.1, 6.2], "bonds_at_the_saddle": "Si–H 1.59 Å", "log10_prefactor": 12.5}, {"step": "SiH2* → SiH* + H*", "times": "2", "rev-vdW-DF2": [-0.1, 0.39, 9.5, 10.1, 10.5], "r²SCAN+rVV10": [-0.14, 0.42, 9.1, 9.8, 10.3], "optB88-vdW": [-0.12, 0.42, 9.2, 9.9, 10.3], "RPBE": [-0.13, 0.37, 9.7, 10.3, 10.7], "bonds_at_the_saddle": "Si–H 1.98 Å", "log10_prefactor": 13.5}, {"step": "SiH* → Si* + H*", "times": "2", "note": "Its lowest proposed path only rose, with no saddle, so the barrier is a lower bound for that path.", "rev-vdW-DF2": [-0.28, 0.14, 11.8, 12.0, 12.2], "r²SCAN+rVV10": [-0.3, 0.19, 11.3, 11.6, 11.8], "optB88-vdW": [-0.32, 0.14, 11.8, 12.0, 12.2], "RPBE": [-0.33, 0.14, 11.8, 12.0, 12.1], "log10_prefactor": 13.2}, {"step": "CH2C(CH2)NH* + H* → CH2C(CH2)NH2*", "times": "2", "rev-vdW-DF2": [0.28, 1.07, 2.4, 4.3, 5.7], "r²SCAN+rVV10": [0.37, 1.17, 1.3, 3.4, 4.9], "optB88-vdW": [0.33, 1.1, 2.1, 4.1, 5.5], "RPBE": [0.22, 1.0, 3.1, 4.9, 6.2], "bonds_at_the_saddle": "N–H 1.49 Å", "log10_prefactor": 13.7}, {"step": "CH2C(CH2)NH2* + H* → CH3C(CH2)NH2*", "times": "2", "rev-vdW-DF2": [0.27, 0.87, 5.1, 6.6, 7.7], "r²SCAN+rVV10": [0.41, 1.0, 3.7, 5.4, 6.7], "optB88-vdW": [0.29, 0.87, 5.1, 6.6, 7.7], "RPBE": [0.12, 0.76, 6.2, 7.5, 8.5], "bonds_at_the_saddle": "C–H 1.66 Å", "log10_prefactor": 14.2}, {"step": "CH3C(CH2)NH2* → CH3C(CH2)NH2(g)", "times": "2", "values": "as above"}, {"step": "NiSi(s) + Si* → NiSi2(s)", "times": "2", "reaction_energy_eV": {"rev-vdW-DF2": -0.1, "r²SCAN+rVV10": -0.3, "optB88-vdW": 0.01, "RPBE": -0.04}}, {"step": "2 H* → H2*", "times": "2", "rev-vdW-DF2": [0.52, 1.32, 0.0, 2.3, 3.9], "r²SCAN+rVV10": [0.79, 1.58, -2.8, 0.0, 1.9], "optB88-vdW": [0.54, 1.36, -0.5, 1.9, 3.5], "RPBE": [0.45, 1.36, -0.5, 1.9, 3.5], "bonds_at_the_saddle": "H–H 1.08 Å", "log10_prefactor": 13.9}, {"step": "H2* → H2(g)", "times": "2", "rev-vdW-DF2": [0.05, 0.05, 11.3, 11.2, 11.1], "r²SCAN+rVV10": [0.04, 0.04, 11.4, 11.3, 11.2], "optB88-vdW": [0.06, 0.06, 11.1, 11.1, 11.0], "RPBE": [-0.02, 0.0, 12.0, 11.8, 11.6], "log10_prefactor": 11.6}]}]}, "competing_reactions": {"fastest_steps_of_each_reactant_and_ligand": {"Ni(iPr-dad)2*": [{"step": "Ni(iPr-dad)2* → Ni(iPr-dad)2(g)", "rev-vdW-DF2": [1.28, 1.28, 5.9, 8.1, 9.6], "r²SCAN+rVV10": [1.39, 1.39, 4.7, 7.1, 8.8], "optB88-vdW": [1.49, 1.49, 3.6, 6.2, 8.0], "RPBE": [-0.45, 0.0, 13.0, 13.1, 13.1], "log10_prefactor": 19.3}, {"step": "Ni(iPr-dad)2* → Ni(iPr-dad)* + iPr-dad*", "values": "as above"}, {"step": "Ni(iPr-dad)2* → Ni(CH3CH(CH3)NCHCNCH(CH3)CH3)(iPr-dad)* + H*", "rev-vdW-DF2": [-2.12, 1.25, 1.0, 3.1, 4.5], "r²SCAN+rVV10": [-2.51, 1.27, 0.9, 2.9, 4.4], "optB88-vdW": [-2.08, 1.31, 0.4, 2.6, 4.1], "RPBE": [-1.0, 1.23, 1.2, 3.2, 4.7], "bonds_at_the_saddle": "C–H 1.60 Å", "log10_prefactor": 14.1}], "SiH4*": [{"step": "SiH4* → SiH4(g)", "rev-vdW-DF2": [0.21, 0.21, 12.0, 12.1, 12.2], "r²SCAN+rVV10": [0.2, 0.2, 12.0, 12.2, 12.3], "optB88-vdW": [0.26, 0.26, 11.4, 11.7, 11.9], "RPBE": [-0.09, 0.0, 13.0, 13.1, 13.1], "log10_prefactor": 14.0}, {"step": "SiH4* → SiH3* + H*", "values": "as above"}], "H2*": [{"step": "H2* → H2(g)", "values": "as above"}, {"step": "H2* → 2 H*", "rev-vdW-DF2": [-0.52, 0.8, 1.8, 3.0, 3.9], "r²SCAN+rVV10": [-0.79, 0.79, 1.9, 3.2, 4.0], "optB88-vdW": [-0.54, 0.83, 1.5, 2.8, 3.7], "RPBE": [-0.45, 0.91, 0.6, 2.1, 3.1], "bonds_at_the_saddle": "H–H 1.08 Å", "log10_prefactor": 10.1}], "iPr-dad*": [{"step": "iPr-dad* → CH3CH(CH3)NCHCNCH(CH3)CH3* + H*", "values": "as above"}, {"step": "iPr-dad* → CH3CH(CH3)NCHCH* + CH3CH(CH3)N*", "rev-vdW-DF2": [0.41, 1.45, -2.2, 0.3, 2.2], "r²SCAN+rVV10": [0.54, 1.55, -3.3, -0.6, 1.4], "optB88-vdW": [0.35, 1.46, -2.3, 0.3, 2.1], "RPBE": [0.41, 1.61, -4.0, -1.1, 0.9], "bonds_at_the_saddle": "C–N 2.00 Å", "log10_prefactor": 13.1}, {"step": "iPr-dad* → iPr-dad(g)", "rev-vdW-DF2": [2.68, 2.68, -8.4, -3.6, -0.2], "r²SCAN+rVV10": [2.99, 2.99, -11.7, -6.3, -2.6], "optB88-vdW": [2.84, 2.84, -10.0, -5.0, -1.4], "RPBE": [0.89, 0.89, 10.7, 12.1, 13.1], "log10_prefactor": 20.0}]}, "the_precursor_alone": {"about": "One dose and purge of the precursor on the clean face at 400 °C, in rev-vdW-DF2's simulation.", "gases_given_off_less_taken_up_per_nm2": {"H2(g)": 2.1, "C2H4(g)": 1.6, "CH3C(CH2)NH2(g)": 1.5, "C2H2(g)": 1.0, "Ni(iPr-dad)2(g)": -1.0, "CH2CNH(g)": 0.98, "HCN(g)": 0.31}, "left_on_each_nm2": {"Si*": 1.5, "CH2C(CH2)N*": 1.1, "CH3*": 0.68, "CHCN*": 0.24}, "one_of_its_routes": "NiSi2(s) + Ni(iPr-dad)2(g) → 2 NiSi(s) + 2 CH3C(CH2)NH2(g) + 2 CH2C(CH2)N* + 2 C2H2(g) + 3 H2(g)", "steps": [{"step": "Ni(iPr-dad)2(g) → Ni(iPr-dad)2*", "values": "as above"}, {"step": "Ni(iPr-dad)2* → Ni(iPr-dad)* + iPr-dad*", "values": "as above"}, {"step": "Ni(iPr-dad)* → Ni* + iPr-dad*", "values": "as above"}, {"step": "iPr-dad* → CH3CH(CH3)NCHCNCH(CH3)CH3* + H*", "times": "2", "values": "as above"}, {"step": "CH3CH(CH3)NCHCNCH(CH3)CH3* → CH3CH(CH3)NCHCNC(CH3)CH3* + H*", "times": "2", "values": "as above"}, {"step": "CH3CH(CH3)NCHCNC(CH3)CH3* → CH3CH(CH3)NCHCNC(CH2)CH3* + H*", "times": "2", "values": "as above"}, {"step": "CH3CH(CH3)NCHCNC(CH2)CH3* → CH3CH(CH3)NCHC* + CH3C(CH2)N*", "times": "2", "values": "as above"}, {"step": "CH3CH(CH3)NCHC* → CH3C(CH3)NCHC* + H*", "times": "2", "values": "as above"}, {"step": "CH3C(CH3)NCHC* → CH3C(CH2)NCHC* + H*", "times": "2", "values": "as above"}, {"step": "CH3C(CH2)NCHC* → CH2C(CH2)NCHC* + H*", "times": "2", "values": "as above"}, {"step": "CH2C(CH2)NCHC* → CH2C(CH2)N* + CHC*", "times": "2", "values": "as above"}, {"step": "CH3C(CH2)N* + H* → CH3C(CH2)NH*", "times": "2", "values": "as above"}, {"step": "CH3C(CH2)NH* + H* → CH3C(CH2)NH2*", "times": "2", "values": "as above"}, {"step": "CH3C(CH2)NH2* → CH3C(CH2)NH2(g)", "times": "2", "values": "as above"}, {"step": "CHC* + H* → C2H2*", "times": "2", "values": "as above"}, {"step": "C2H2* → C2H2(g)", "times": "2", "rev-vdW-DF2": [1.91, 1.91, -2.3, 1.1, 3.5], "r²SCAN+rVV10": [2.12, 2.12, -4.6, -0.8, 1.9], "optB88-vdW": [1.86, 1.86, -1.7, 1.6, 3.9], "RPBE": [1.28, 1.28, 4.4, 6.7, 8.2], "log10_prefactor": 17.9}, {"step": "2 H* → H2*", "times": "3", "values": "as above"}, {"step": "H2* → H2(g)", "times": "3", "values": "as above"}, {"step": "Ni* → Ni(s)", "values": "as above"}, {"step": "NiSi2(s) → NiSi(s) + Si*", "times": "2", "values": "as above"}, {"step": "1/2 Ni(s) + Si* → 1/2 NiSi2(s)", "times": "2", "values": "as above"}]}, "by_thermodynamics": {"about": "Each reactant's most favourable overall reaction by itself or with the film, whatever its rate, among the calculated solids and this network's gases, by rev-vdW-DF2's free energy at 300 °C.", "Ni(iPr-dad)2": {"reaction": "20 NiSi2(s) + Ni(iPr-dad)2(g) → Si3N4(s) + 21 NiSi(s) + 16 SiC(s) + 16 H2(g)", "electronic energy, and free energy at 200, 300 and 400 °C with each gas at 1 bar, in eV": {"rev-vdW-DF2": [-14.26, -24.87, -26.33, -27.83], "r²SCAN+rVV10": [-13.74, -24.35, -25.81, -27.31], "optB88-vdW": [-16.44, -27.04, -28.51, -30.01], "RPBE": [-8.1, -18.71, -20.17, -21.67]}, "agreement": "The functionals agree on the sign at 300 °C, where they differ by up to 8.34 eV, or 33% of its mean size."}, "SiH4": {"reaction": "SiH4(g) → Si(s) + 2 H2(g)", "electronic energy, and free energy at 200, 300 and 400 °C with each gas at 1 bar, in eV": {"rev-vdW-DF2": [-0.24, -0.74, -0.84, -0.94], "r²SCAN+rVV10": [-0.18, -0.69, -0.78, -0.88], "optB88-vdW": [-0.2, -0.7, -0.8, -0.9], "RPBE": [0.0, -0.51, -0.6, -0.7]}, "agreement": "The functionals agree on the sign at 300 °C, where they differ by up to 0.24 eV, or 32% of its mean size."}, "H2": "none"}, "decomposition_in_the_gas": {"method": "Single points in Gaussian bases in our DFT code, on PBE0-D3(BJ) structures, for the single steps that a search with the learned potential OrbMol-v2 found likeliest. Saddles have transition-state theory's rates, and bonds that break without one a ceiling, from rejoining at every collision. The rates are for 10 Pa of the vapour in 100 Pa of N2, and are forward ones alone, so less is lost where the products rejoin. Surfaces, chains and routes of several steps aren't counted, and can be far faster. Against 5 measured rates of silanes' and aluminium alkyls' eliminations at high pressure, the rates were off by a mean factor of 18.1 in ωB97M-V, 19.8 in PBE0-D3(BJ) and 86.0 in r²SCAN-D4. As free-energy barriers, in ωB97M-V, 8 differences between them of over 0.2 eV (0.68 on average) were 29% off, and 100% had the right sign. So ωB97M-V missed our pass mark (tenfold, with differences under 50% off and 85% right in sign). No transition metal's rate was checked, nor the slowing at low pressure. These rates aren't in the simulation.", "Ni(iPr-dad)2": {"fastest_at_400_°C": "Ni(iPr-dad)2 → Ni(iPr-dad) + iPr-dad", "doubts": ["Some of these results are doubtful; see the notes after them."], "log10 of a ceiling on the calculated channels' forward rate per second at 200, 300 and 400 °C": {"ωB97M-V": [-4.8, -0.2, 3.0], "PBE0-D3(BJ)": [-4.6, -0.4, 2.6], "r²SCAN-D4": [-3.1, 0.8, 3.5], "ωB97M(2)": [-3.0, 1.3, 4.3]}, "notes_on_the_results": {"doubts": ["The fastest channel, Ni(iPr-dad)2 → Ni(iPr-dad) + iPr-dad, needs a change of spin, so its real rate may be lower by many powers of ten."]}}, "SiH4": {"fastest_at_400_°C": "SiH4 → SiH2 + H2", "doubts": ["This molecule is one of the check's. At 837 °C and high pressure, ωB97M-V's rate for single molecules is 7.4 times too slow."], "log10 of the calculated channels' forward rate per second at 200, 300 and 400 °C": {"ωB97M-V": [-13.9, -9.4, -6.3], "PBE0-D3(BJ)": [-14.8, -10.2, -6.9], "r²SCAN-D4": [-15.2, -10.5, -7.2], "ωB97M(2)": [-14.9, -10.2, -7.0], "CCSD(T)": [-14.4, -9.8, -6.7]}}, "H2": {"fastest_at_400_°C": "H2 → 2 H", "log10 of a ceiling on the calculated channels' forward rate per second at 200, 300 and 400 °C": {"ωB97M-V": [-39.8, -31.6, -25.8], "PBE0-D3(BJ)": [-38.0, -30.1, -24.5], "r²SCAN-D4": [-39.4, -31.3, -25.6], "ωB97M(2)": [-39.8, -31.6, -25.8], "CCSD(T)": [-40.2, -31.9, -26.1]}}}}, "simulated_growth": {"about": "Simulated every 25 °C. Growth is the metal's atoms a nm² in the last cycle, and counts from 0.15. It's unlimited, as in chemical vapour deposition, if it's over 30 or if a dose of the precursor by itself still deposits over a quarter as much after 200 to 1,900 s of it, on the shared steps, which lack any traps or routes that this cycle's add. That deposit may then still be changing, by tenfold or more. What one reactant deposits otherwise is named at about that share, and etching is a net loss of the metal. Such rates assume an endless supply of gas. Self-limited growth needn't be saturated, since the cycle may clear the residues that stop a reactant by itself. A window is where growth is self-limited, the metal's share of the deposit is within 9 at.% of the film's, the precursor doesn't go on depositing with its residues, and no foreign solid is named. One is named only if it's favoured at the end of every dose (in unlimited growth, of the precursor's), among the elements and the incomplete set of compounds, nearly all binary, that were calculated. The face also has to hold over one atom a nm² of each of its foreign elements, even if only in whole ligands, so a solid may be favoured within a window too. Of several, the one that gains most for each of its atoms is named, though another may be more stable. All four functionals put every checked deposition from a halide, a carbonyl or RuO4 too far uphill, by about half of its enthalpy's mean size, so a lack of growth, or etching, may be false even where they agree.", "doubt": "Any metal from the precursor by itself grows at this compound face's rates, though it would soon cover the face, so such growth may be false. The precursor's carbon has no sink in the model's main runs, so any that stays shuts the face, and limits the growth by assumption. A lack of deposition by the precursor alone, or a window's upper end, is therefore no sign that it's stable. In the other limit, if its carbon can also become graphite with no barrier, which may be too easy, the precursor alone first goes on depositing at 400 °C in rev-vdW-DF2. Only bare C atoms and chains become graphite, so any other fragments can jam the face, and delay that by over 100 K.", "rev-vdW-DF2": {"outcomes": {"50 to 175 °C": "no growth of NiSi2", "200 °C": "no growth of NiSi2, with solid SiC favoured", "225 °C": "no growth of NiSi2, with solid C favoured", "250 °C": "self-limited growth, off the film's composition, with solid C favoured", "275 °C": "self-limited growth, with solid C favoured", "300 to 325 °C": "no growth of NiSi2, with solid C favoured", "350 °C": "self-limited growth, with solid C favoured", "375 to 600 °C": "unlimited growth, with solid C favoured", "625 to 650 °C": "unlimited growth"}, "°C": [100, 150, 200, 250, 300, 350, 400], "Ni in a cycle": [0, 0, 0.036, 0.16, 0.064, 0.26, 0.62], "Si in a cycle": [0, 0.011, 0.054, 0.21, 0.13, 0.51, 1.2], "Ni from the precursor alone, with no sink for its carbon": [0, 0, 0, 0, 0, 0.023, 0.32], "Ni from the precursor alone, if its residues can form solids, and its carbon graphite, with no barrier": [0, 0, 0, 0, 0, 0.024, 0.33], "still_changing_in_the_last_cycle": "275 to 300 °C", "earlier_cycles_that_did_grow_where_the_last_doesn't,_if_ten_or_more": {"300 °C": 39, "325 °C": 24}, "C left in broken ligands by its first dose": [1.6, 4.6, 11, 9.9, 8.2, 7.3, 4.5], "at_225_°C_where_the_cycles_give_no_growth": {"left_on_each_nm2": {"CH2C(CH2)NH*": 2.1, "Si*": 0.93, "CH2C(CH2)N*": 0.78, "C2H5*": 0.6}, "most_limiting_step": "SiH4* → SiH3* + H*, in the dose and purge of SiH4. Its barrier on the bare face is 0.81 eV. Made ten times faster both ways, it raises the growth a few cycles later from 0.087 to 0.41, the most of 23 tried that pile up no residue. Over the last 20 of 200 more cycles the mean growth is 0.18 with that haste, and 0.087 without."}}, "r²SCAN+rVV10": {"outcomes": {"50 to 250 °C": "no growth of NiSi2", "275 to 375 °C": "no growth of NiSi2, with solid SiC favoured", "400 °C": "self-limited growth, with solid SiC favoured", "425 to 650 °C": "unlimited growth, with solid C favoured"}, "°C": [100, 150, 200, 250, 300, 350, 400], "Ni in a cycle": [0, 0, 0.0095, 0.036, 0.043, 0.068, 0.26], "Si in a cycle": [0, 0, 0.019, 0.072, 0.087, 0.14, 0.52], "Ni from the precursor alone, with no sink for its carbon": [0, 0, 0, 0, 0, 0, 0.011], "Ni from the precursor alone, if its residues can form solids, and its carbon graphite, with no barrier": [0, 0, 0, 0, 0, 0, 0], "still_changing_in_the_last_cycle": "200 to 300 °C", "earlier_cycles_that_did_grow_where_the_last_doesn't,_if_ten_or_more": {"250 °C": 11, "275 °C": 16, "300 °C": 21, "325 °C": 13}, "C left in broken ligands by its first dose": [4.3, 7.6, 12, 10, 8.6, 7.5, 6.5], "at_375_°C_where_the_cycles_give_no_growth": {"left_on_each_nm2": {"Si*": 16, "CH3*": 2.1, "CH2C(CH2)N*": 0.073}, "most_limiting_step": "CH3* → CH3(g), in the dose and purge of SiH4. Its barrier on the bare face is 2.71 eV. Made ten times faster both ways, it raises the growth a few cycles later from 0.14 to 0.33, the most of 31 tried that pile up no residue. Over the last 20 of 200 more cycles the mean growth is 0.33 with that haste, and 0.14 without."}}, "optB88-vdW": {"outcomes": {"50 to 150 °C": "no growth of NiSi2", "175 to 225 °C": "no growth of NiSi2, with solid Si3N4 favoured", "250 to 300 °C": "no growth of NiSi2, with solid C favoured", "325 °C": "self-limited growth, with solid C favoured", "350 to 375 °C": "self-limited growth, off the film's composition, with solid C favoured", "400 °C": "unlimited growth, off the film's composition, with solid C favoured", "425 to 525 °C": "unlimited growth, with solid C favoured", "550 to 650 °C": "unlimited growth, off the film's composition, with solid C favoured"}, "°C": [100, 150, 200, 250, 300, 350, 400], "Ni in a cycle": [0, 0, 0.0095, 0.053, 0.12, 0.44, 1.1], "Si in a cycle": [0, 0, 0.011, 0.056, 0.18, 0.56, 1.5], "Ni from the precursor alone, with no sink for its carbon": [0, 0, 0, 0, 0, 0.023, 0.54], "Ni from the precursor alone, if its residues can form solids, and its carbon graphite, with no barrier": [0, 0, 0, 0, 0, 0.025, 0.58], "earlier_cycles_that_did_grow_where_the_last_doesn't,_if_ten_or_more": {"300 °C": 24}, "C left in broken ligands by its first dose": [0.22, 3.7, 10, 10, 10, 11, 7.7], "at_300_°C_where_the_cycles_give_no_growth": {"left_on_each_nm2": {"CH3*": 2.8, "Si*": 2.6, "CH2C(CH2)N*": 1.4, "CH2C(CH2)NH*": 0.11}, "most_limiting_step": "None was confirmed. Making SiH4* → SiH3* + H* ten times faster both ways raises the growth a few cycles later from 0.11 to 0.37, the most of 29 tried that pile up no residue, but that gain fades. Over the last 20 of 200 more cycles the mean growth is 0.12 with that haste, and 0.11 without. No other step was followed so long."}}, "RPBE": {"outcomes": {"50 to 650 °C": "no growth of NiSi2"}, "°C": [100, 150, 200, 250, 300, 350, 400], "Ni in a cycle": [0, 0, 0, 0, 0, 0, 0], "Si in a cycle": [0, 0, 0, 0, 0, 0, 0], "Ni from the precursor alone, with no sink for its carbon": [0, 0, 0, 0, 0, 0, 0], "Ni from the precursor alone, if its residues can form solids, and its carbon graphite, with no barrier": [0, 0, 0, 0, 0, 0, 0], "still_changing_in_the_last_cycle": "525 and 650 °C", "C left in broken ligands by its first dose": [0, 0, 0, 0, 0, 0, 0], "at_400_°C_where_the_cycles_give_no_growth": {"left_on_each_nm2": {"Si*": 1.5}, "most_limiting_step": "SiH4* → SiH3* + H*, in the dose and purge of SiH4. Its barrier on the bare face is 0.96 eV. Made ten times faster both ways, it raises the growth a few cycles later from 5e-07 to 5.4e-06, the most of 4 tried that pile up no residue. Over the last 20 of 200 more cycles the mean growth is 8.9e-06 with that haste, and 6.4e-07 without."}}, "rev-vdW-DF2, if every adsorbate crowds every other": {"50 to 150 °C": "no growth of NiSi2", "175 °C": "no growth of NiSi2, with solid C favoured", "200 °C": "no growth of NiSi2, with solid Si3N4 favoured", "225 to 325 °C": "no growth of NiSi2, with solid C favoured", "350 to 375 °C": "self-limited growth, with solid C favoured", "400 to 425 °C": "no growth of NiSi2", "450 to 650 °C": "no growth of NiSi2; the precursor by itself deposits more if its residues can form Ni3C (which is unstable to its elements at 300 °C, and so stands for an impure film)"}}, "one_simulated_cycle": {"about": "Cycle 100 of rev-vdW-DF2's simulation at 275 °C, on each nm². Only the largest amounts are given.", "doses": [{"dose": "Ni(iPr-dad)2", "gases_given_off_less_taken_up": {"C2H4(g)": 0.31, "CH3C(CH2)NH2(g)": 0.24, "H2(g)": 0.19, "Ni(iPr-dad)2(g)": -0.17, "C2H2(g)": 0.0095}, "left_after_its_purge": {"CH3*": 2.0, "Si*": 1.0, "CH2C(CH2)N*": 0.67, "CH2C(CH2)NH*": 0.49}, "change_in_solids": {"NiSi(s)": 0.29, "NiSi2(s)": -0.13}}, {"dose": "SiH4", "gases_given_off_less_taken_up": {"SiH4(g)": -0.35, "CH3C(CH2)NH2(g)": 0.31, "H2(g)": 0.31, "C2H4(g)": 0.0086}, "left_after_its_purge": {"CH3*": 2.0, "Si*": 1.1, "CH2C(CH2)N*": 0.49, "CH2C(CH2)NH*": 0.35}, "change_in_solids": {"NiSi2(s)": 0.3, "NiSi(s)": -0.3}}, {"dose": "H2", "gases_given_off_less_taken_up": {"H2(g)": -0.12, "CH3C(CH2)NH2(g)": 0.1, "C2H4(g)": 0.0063}, "left_after_its_purge": {"CH3*": 2.0, "Si*": 1.1, "CH2C(CH2)N*": 0.45, "CH2C(CH2)NH*": 0.28}, "change_in_solids": {}}], "atoms_still_piling_up_in_each_cycle": {"Si": 0.0075}}, "simulated_window_up_to_400_°C": {"rev-vdW-DF2": "none", "r²SCAN+rVV10": "none", "optB88-vdW": "none", "RPBE": "none", "agreement": "No functional has one.", "rev-vdW-DF2, if every adsorbate crowds every other": "none", "self-limited growth, without the window's other conditions": {"rev-vdW-DF2": "250 to 275 and 350 °C", "r²SCAN+rVV10": "400 °C", "optB88-vdW": "325 to 375 °C", "RPBE": "none"}}}